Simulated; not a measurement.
{"formula": "SrCoAs2", "space_group": "Cmcm", "property": "magnetic ordering temperature, exchange couplings and magnons", "method": {"name": "r²SCAN linear response, with a classical Monte Carlo", "program": "The DFT code and UppASD 6.0.2"}, "notes": ["The spins are turned slightly, with all the electrons free to relax, and the energy is mapped on E = −Σ J e·e over pairs of unit vectors, so a positive J favours parallel spins.", "The model leaves out anisotropy, which can hold a collinear order against a small gain.", "The Curie–Weiss temperature is much rougher than an ordering temperature, and can have the wrong sign where couplings compete.", "A coupling's neighbours are the number of such pairs that an atom of its first site has, on average.", "The remaining notes are on the crystal's structure and ground state.", "r²SCAN puts the magnetic metals Cr, Fe and Co too low in energy beside many of their compounds, so one that has been made can seem unstable, most of all where that element is among its competing phases.", "r²SCAN can give a metal moments that are too large, or that the real one lacks, and can choose the wrong order."], "caution": "Some of these results are doubtful; see the notes after them.", "structure": {"cell": {"a": 4.39, "b": 16.407, "c": 4.417}, "sites": [["Sr", "4c", 0, 0.1047, 0.25], ["Co", "4c", 0, 0.3119, 0.25], ["As", "4c", 0, 0.452, 0.25], ["As", "4c", 0, 0.7494, 0.25]], "relaxed_in": "r²SCAN", "starting_structure": "a calculated one from the Alexandria database"}, "values": {"neel_temperature_K": null, "mean_field_temperature_K": null, "curie_weiss_temperature_K": -218, "model_keeps_the_order": false, "magnon_bandwidth_meV": null, "mean_spins_with_what_they_induce_μB": {"Co": 0.83}, "chief_couplings": [{"pair": "Co–Co", "distance_Å": 3.72, "neighbours": 1, "spins": "opposed", "J_meV": -4.1}, {"pair": "Co–Co", "distance_Å": 3.72, "neighbours": 1, "spins": "opposed", "J_meV": -2.8}, {"pair": "Co–Co", "distance_Å": 3.72, "neighbours": 2, "spins": "parallel", "J_meV": -0.6}, {"pair": "Co–Co", "distance_Å": 4.39, "neighbours": 2, "spins": "opposed", "J_meV": -18.5}, {"pair": "Co–Co", "distance_Å": 4.42, "neighbours": 2, "spins": "opposed", "J_meV": -9.8}, {"pair": "Co–Co", "distance_Å": 6.23, "neighbours": 2, "spins": "parallel", "J_meV": -2.1}, {"pair": "Co–Co", "distance_Å": 6.23, "neighbours": 2, "spins": "parallel", "J_meV": -1.2}, {"pair": "Co–Co", "distance_Å": 6.56, "neighbours": 1, "spins": "parallel", "J_meV": 9.0}, {"pair": "Co–Co", "distance_Å": 6.56, "neighbours": 1, "spins": "opposed", "J_meV": 5.0}, {"pair": "Co–Co", "distance_Å": 7.24, "neighbours": 2, "spins": "parallel", "J_meV": -2.7}, {"pair": "Co–Co", "distance_Å": 7.24, "neighbours": 2, "spins": "opposed", "J_meV": -1.3}, {"pair": "Co–Co", "distance_Å": 7.27, "neighbours": 4, "spins": "half opposed", "J_meV": {"from": -2.6, "to": -1.2}}]}, "ground_state": {"method": "r²SCAN", "program": "dft", "energy_above_hull_meV_per_atom": 68, "magnetic_order": "antiferromagnetic"}, "notes_on_the_results": {"notes": ["The state that began with all its spins parallel has moments of quite other sizes, and lies 9.9 meV per spin above this order in r²SCAN, which is far less than in the model. So its spins don't follow the model, and none of these values can be relied on.", "In this calculation it is a metal.", "All of one atom's couplings add up to: Co +58.4 meV. In such a sum each counts as positive where it favours this order. The model fades them out between 12 and 24 Å, and each sum is of the faded ones, though the chief couplings are given whole. Pairs that the crystal's symmetry relates have different couplings in this order, which no Heisenberg model on a rigid lattice would give. One cause may be that the order strains the cell, so that the pairs' lengths differ from those listed by up to 0.05 Å. The couplings are therefore averaged, and then add up to: Co +52.7 meV. In the model, parallel spins lie 55 meV per spin above this order, with the structure held.", "Cooled in UppASD, the model ends in a spiral or canted state, 0.83 meV per spin below this order. That gain is 3.0% of the cooled state's energy. In that state the Co–Co pairs at 3.72 Å that are opposed in this order have a mean cosine of +0.98, and the Co–Co pairs at 6.56 Å that are opposed in this order have a mean cosine of +0.21. That is for the averaged couplings. With those that were calculated, a small turn lowers this order's energy.", "In a classical Monte Carlo (UppASD) the cooled state orders at 93 K, against 209 K in mean field. Since that state isn't the collinear order that was calculated, neither of its temperatures is given as a value. Couplings from small turns may not hold so far from the calculated order, so they suggest only that turning some spins would lower it. Moments this small change their size as they turn, which the model leaves out, so the temperatures may be wrong by a factor of two or more.", "The response is on a k-mesh of 320 points, with a smearing of 0.1 eV.", "A metal's distant couplings converge slowly. In our test on 142 metals of up to 16 atoms, by the force theorem, a k-mesh 1.5 times as fine, with the couplings faded out by 36 Å, changed the mean-field temperature by a median 1%. It changed those stiffnesses and magnon speeds that we would give as values by a median 3%, and one in ten by over 14%, and it reversed the order's stability against small turns in 9 of the metals.", "The remaining notes are on the crystal's structure and ground state.", "In its magnetic order, a distortion strains the crystal by up to 0.8% and shifts atoms by up to 0.04 Å, which is averaged out in the structure that is given."]}, "run_times": {"this_property": ["r²SCAN single point (16 atoms, 54 k-points, spin-polarised, light settings): 8 s on 16 vCPUs (AMD EPYC).", "r²SCAN single point with exchange couplings (16 atoms, 320 k-points, spin-polarised): 40 min on 16 vCPUs (Intel Xeon).", "UppASD, classical Heisenberg Monte Carlo temperature scan with the model's ground state (4 spins and 1,410 couplings per cell, supercells of some thousands of spins): 16 min on 2 vCPUs (AMD EPYC).", "Together these used 11 vCPU-hours."]}}